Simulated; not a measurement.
{"formula": "C7H6O5", "space_group": "P2_1/c", "property": "relaxed structure and formation energy", "method": {"name": "r²SCAN+rVV10", "program": "dft", "known_error": "On molecular and organic crystals with hydrogen in our tests, none with a Hubbard U, it put 14 formation energies 0.1 eV per atom below their measured enthalpies, and made volumes 5% too small, on average. Its competing phases and elements may have used any of our builds. Put on one zero, their energies agreed within 0.13 meV per atom in nine of ten, but about one magnetic run in fifty ended in another state."}, "notes": ["The hull is built from a list of measured and predicted phases of these elements, in the same method. Most of those were relaxed by a learned potential and then loosely by DFT, which in a few left the potential's cell as it was.", "The formation energy leaves out zero-point energy, which matters with so much hydrogen.", "The cohesive energy is relative to free atoms, and not to free molecules.", "An organic compound can lie far above the hull and still keep, since its bonds change only over high barriers.", "The groups are judged by their atoms' distances, and leave out bonds to metals.", "A label such as C1 counts that element's sites, in the structure's order.", "The formation energy is relative to graphite, H₂ molecules and O₂ molecules.", "Our list of phases has no other structure of this formula, so none was compared.", "In a crystal of molecules, the gap in r²SCAN+rVV10 was typically 35 to 45% narrower than by G₀W₀ in our tests."], "caution": "Some of these results are doubtful; see the notes after them.", "values": {"formation_energy_eV_per_atom": -0.596, "energy_above_hull_meV_per_atom": 168, "cohesive_energy_eV_per_atom": 5.16, "band_gap_eV": 2.8, "gap_is_direct": false, "least_direct_gap_eV": 2.82, "density_g_per_cm3": 1.8, "volume_Å3_per_atom": 8.71, "magnetic_order": "none", "covalent_groups_of_non_metals_per_formula_unit": {"C7H6O5": 1}, "dimensions_of_bonding": 0, "is_polar": false, "nearest_neighbours_Å": {"H–O": 0.97, "C–H": 1.08, "C–O": 1.25, "C–C": 1.38}, "neighbours": {"C1, C3 and C5": "1 O at 1.34 to 1.37 Å and 2 C at 1.38 to 1.40 Å", "C2 and C7": "1 H at 1.08 Å and 2 C at 1.38 to 1.40 Å (C–C–C 119 to 120°)", "C4": "3 C (2 at 1.40 and 1 at 1.46 Å)", "C6": "2 O at 1.25 and 1.31 Å (121° apart) and 1 C at 1.46 Å", "H1": "1 O at 0.97 Å, facing 1 O at 2.14 Å (O–H···O 111°)", "H2 and H6": "1 C at 1.08 Å", "H3 and H4": "1 O at 0.98 to 1.01 Å, facing 1 O at 1.59 to 1.74 Å (O–H···O 163 to 174°)", "H5": "1 O at 0.98 Å, facing 1 O at 1.78 Å (O–H···O 168°)", "O1, O2, O3 and O5": "1 H at 0.97 to 1.01 Å and 1 C at 1.31 to 1.37 Å", "O4": "1 C at 1.25 Å"}, "lowest_mixture_of_other_formulas": [{"formula": "H2O", "space_group": "R-3", "share_of_atoms": 0.5, "formation_energy_eV_per_atom": -1.067, "structure_is_from": "the Materials Project"}, {"formula": "C", "share_of_atoms": 0.333}, {"formula": "CO2", "space_group": "Pa-3", "share_of_atoms": 0.167, "formation_energy_eV_per_atom": -1.384, "structure_is_from": "the Materials Project"}], "energy_above_that_mixture_meV_per_atom": 168}, "structure": {"cell": {"a": 5.39, "b": 4.879, "c": 24.439, "beta": 102.7}, "sites": [["C", "4e", 0.0425, 0.1239, 0.3676], ["C", "4e", 0.1173, 0.1763, 0.9082], ["C", "4e", 0.1653, 0.0994, 0.3228], ["C", "4e", 0.3211, 0.4966, 0.4043], ["C", "4e", 0.3652, 0.2259, 0.8192], ["C", "4e", 0.4043, 0.7112, 0.446], ["C", "4e", 0.4454, 0.4695, 0.3601], ["H", "4e", 0.0424, 0.199, 0.7091], ["H", "4e", 0.0206, 0.1538, 0.9424], ["H", "4e", 0.2237, 0.442, 0.1014], ["H", "4e", 0.3339, 0.607, 0.0102], ["H", "4e", 0.4739, 0.0726, 0.2592], ["H", "4e", 0.3974, 0.1004, 0.1434], ["O", "4e", 0.0936, -0.0886, 0.2822], ["O", "4e", 0.1467, 0.4406, 0.1343], ["O", "4e", 0.2677, 0.7359, 0.4841], ["O", "4e", 0.4091, 0.137, 0.5537], ["O", "4e", 0.4765, 0.2399, 0.7742]], "relaxed_in": "r²SCAN+rVV10", "before_relaxation": {"source": "a measured one from the Crystallography Open Database", "space_group": "P2_1/c", "cell": {"a": 5.23, "b": 5.265, "c": 24.793, "beta": 102.11}, "sites": [["C", "4e", 0.0547, 0.1848, 0.3656], ["C", "4e", 0.1367, 0.1325, 0.9065], ["C", "4e", 0.1681, 0.1773, 0.3198], ["C", "4e", 0.3264, 0.5381, 0.4019], ["C", "4e", 0.3619, 0.1475, 0.8155], ["C", "4e", 0.4149, 0.7349, 0.4451], ["C", "4e", 0.441, 0.5342, 0.3575], ["H", "4e", 0.031, 0.095, 0.714], ["H", "4e", 0.068, 0.12, 0.9378], ["H", "4e", 0.196, 0.513, 0.1064], ["H", "4e", 0.361, 0.653, 0.0108], ["H", "4e", 0.402, 0.222, 0.248], ["H", "4e", 0.426, 0.154, 0.1436], ["O", "4e", 0.093, 0.0023, 0.278], ["O", "4e", 0.129, 0.5017, 0.136], ["O", "4e", 0.2705, 0.7458, 0.4833], ["O", "4e", 0.4165, 0.114, 0.5544], ["O", "4e", 0.4721, 0.1539, 0.771]]}}, "measured": ["Measured at 298 K: a = 5.230 Å, b = 5.265 Å, c = 24.793 Å and β = 102.11° (Braun et al., Crystal growth & design, 2013; COD 4507313). The relaxed volume is 6.1% smaller. In the measured cell, the relaxed fractional coordinates put the farthest atom 0.89 Å from its measured place."], "notes_on_the_results": {"notes": ["DFT reaches this structure both by itself and after a learned potential has taken the relaxation's first steps. No distortion of lower symmetry was looked for, except any that an order of spins or orbitals brings, so the crystal may be unstable against one.", "The crystal's relaxation moved far from the starting structure.", "Its volume ends 6% smaller and its cell's b ends 7% shorter than in the measured structure from which it began. The calculation leaves out thermal and zero-point expansion.", "The strongest bonds, judged by their lengths, form separate C₇H₆O₅ groups, and the shortest contact between those is H–O at 1.59 Å. Between atoms other than H it is O–O at 2.59 Å.", "No moments survive from a start with parallel spins.", "The band gap is indirect, from a point near k = (0.5, 0.37, 0) to the zone-boundary point k = (0.5, 0.5, 0). At their nearest, the two edges' k-points lie 0.16 Å⁻¹ apart. The least direct gap lies at a point near k = (0.5, 0.48, −0.06). Here k is in the reciprocal axes of the conventional cell."]}, "run_times": {"relaxation_and_ground_state": ["The learned potential PET-MAD, first guess at the structure, which DFT may not use (72 atoms): 51 s on 4 vCPUs (AMD EPYC).", "r²SCAN+rVV10 single point, 2 runs (72 atoms, 18 k-points, spin-polarised): 8 to 21 s each on 16 vCPUs.", "r²SCAN+rVV10 relaxation, 5 runs (72 atoms): from 13 s (25 k-points, 2 steps) to 51 s (18 k-points, 12 steps) on 16 vCPUs (Intel Xeon), summing to 2.7 min.", "r²SCAN+rVV10 single point with band energies, 4 runs (72 atoms, 25 k-points): from 20 s (bands at 53 k-points) to 33 s (bands at 44 k-points) on 16 vCPUs, summing to 98 s.", "Together these used 80 vCPU-minutes."]}}